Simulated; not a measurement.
{"formula": "CoTi2S4", "space_group": "Fd-3m", "property": "plasma frequency and Fermi velocity", "method": {"name": "r²SCAN", "program": "The DFT code and BoltzTraP2 26.3.1", "known_error": "In our tests on 28 metals, its plasma frequencies missed the measured ones by 13% in the median and were mostly too high, most of all in the magnets Fe and FeSn, at 1.7 and 2.6 times the measured."}, "notes": ["BoltzTraP2 interpolated the bands from 45 irreducible k-points. The sums over the Fermi surface are at 300 K, without spin–orbit coupling. The plasma frequency is Drude's, unscreened. All electrons are taken to have one mean free path λ, which isn't calculated. Correlations that make electrons heavier are left out.", "These are the figures of the magnetic order that is given, and can change much with that order.", "The remaining notes are on the crystal's structure and ground state.", "Without a U, r²SCAN can turn an insulating sulfide or selenide with moments into a metal, as r²SCAN did GaV₄S₈ in our tests, though most such metals had no gap in HSE06 either.", "r²SCAN can give a metal moments that are too large, or that the real one lacks, and can choose the wrong order."], "values": {"plasma_frequency_eV": 1.35, "rms_fermi_velocity_1e5_m_per_s": 1.64, "resistivity_times_mean_free_path_1e-16_ohm_m2": 50.9, "spin_polarisation_of_current_percent": -98}, "structure": {"origin_choice": 2, "cell": {"a": 10.037}, "sites": [["Co", "8a", 0.125, 0.125, 0.125], ["Ti", "16d", 0.5, 0.5, 0.5], ["S", "32e", 0.2543, 0.2543, 0.2543]], "relaxed_in": "r²SCAN", "starting_structure": "a calculated one from the Alexandria database"}, "ground_state": {"method": "r²SCAN", "program": "dft", "energy_above_hull_meV_per_atom": 30, "magnetic_order": "ferrimagnetic"}, "notes_on_the_results": {"notes": ["The mean plasma frequency is 0.12 eV for the majority spin and 1.35 eV for the minority spin, which add in squares. In these sums the two spins have 0.00 and 0.47 states per eV and atom. With one relaxation time, the current's spin polarisation is 98%, in favour of the minority spin.", "The remaining notes are on the crystal's structure and ground state.", "The crystal lies 30 meV per atom above another structure of this formula, one from the Materials Project in space group C2/m."]}, "run_times": {"this_property": ["r²SCAN single point with band energies, 3 runs (14 atoms, 7×7×7 k-mesh, spin-polarised): from 8 s (bands at 45 k-points) to 79 s (bands at 320 k-points) on 16 vCPUs, summing to 1.7 min.", "BoltzTraP2, band interpolation and Boltzmann transport, 2 runs (14 atoms, 9 bands): 3 s (20 irreducible k-points) and 3 s (45 irreducible k-points) on 4 vCPUs (AMD EPYC).", "Together these used 28 vCPU-minutes."]}}